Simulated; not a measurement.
{"formula": "Tl2B12H12", "space_group": "Fm-3", "property": "spin–orbit splittings at the band edges", "method": {"name": "r²SCAN with spin–orbit coupling", "program": "dft", "known_error": "In our tests on 11 semiconductors with no atom heavier than tellurium, r²SCAN's split-off energies were typically 5% under the measured ones (in Carrier and Wei, arXiv:cond-mat/0403409), while its gaps are usually too narrow, and its spin splittings have had only one test against measurement (Sakano et al., arXiv:1205.3005)."}, "notes": ["The bands, and so the gap, were made self-consistent with spin–orbit coupling, with no atom moved.", "The crystal has an inversion, which with time reversal keeps every level twofold, so no band's spins are split.", "The remaining notes are on the crystal's structure and ground state.", "The gap in r²SCAN is typically 20 to 30% too narrow, by our tests.", "With spin–orbit coupling a gap in r²SCAN is usually too narrow, so it needn't be nearer the real one than the gap without."], "values": {"r²SCAN_gap_without_the_coupling_eV": 4.82, "r²SCAN_gap_with_the_coupling_eV": 4.15, "valence_top_at": "Γ", "conduction_bottom_at": "X", "valence_spin_splitting_meV": 0, "valence_spin_splitting_coefficient_α_eV_Å": 0, "conduction_spin_splitting_meV": 0, "conduction_spin_splitting_coefficient_α_eV_Å": 0}, "structure": {"cell": {"a": 10.707}, "sites": [["Tl", "8c", 0.25, 0.25, 0.25], ["B", "48h", 0, 0.0825, 0.1344], ["H", "48h", 0, 0.1399, 0.2306]], "relaxed_in": "r²SCAN", "starting_structure": "a calculated one from the Materials Project"}, "ground_state": {"method": "r²SCAN", "program": "dft", "energy_above_hull_meV_per_atom": 0, "magnetic_order": "none"}, "notes_on_the_results": {"notes": ["Without the coupling, the conduction edge at X has three levels within 575 meV. With it, the second pair of levels there lies 729 meV higher than the first, and the third 1.07 eV higher. The closest fit to one threefold level has a split-off energy of 805 meV. That doesn't count as a value, since levels so far apart may be unrelated, and fit by chance.", "Without the coupling, the valence edge isn't a threefold level that lies clear of the other bands, so it gets no split-off energy."]}, "run_times": {"this_property": ["r²SCAN+SOC single point with band energies (26 atoms, 3×3×3 k-mesh, with a search for the band edges over many further k-points): 7 s on 16 vCPUs (AMD EPYC)."]}}